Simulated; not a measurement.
{"formula": "Li3LaTe3", "space_group": "R-3", "property": "band gap", "method": {"name": "HSE06, without phonons or spin–orbit coupling, but for the values that name the coupling", "program": "dft", "known_error": "In our tests on 150 semiconductors to which it gave 1 to 4 eV, HSE06 missed the measured gap by 0.3 eV on average, and was up to about 1 eV too narrow in ionic ones."}, "notes": ["HSE06's band edges were sought on its k-mesh, at points where the ground state's bands lie at or near their edges, and where its own levels pointed to a narrower gap. So a place that symmetry doesn't fix is usually taken from those bands, and is only rough.", "The change that spin–orbit coupling makes to the gap is from HSE06 made self-consistent with it.", "In our tests on 16 gaps under 4 eV, HSE06 with the coupling was 0.2 eV narrower than measured on average, and it can be 1 eV narrower in an ionic crystal.", "Coordinates of k are in the reciprocal axes of the conventional cell."], "structure": {"cell": {"a": 7.988, "c": 22.353}, "sites": [["Li", "18f", 0.0053, 0.319, 0.1231], ["La", "6c", 0, 0, 0.334], ["Te", "18f", 0.0027, 0.3498, 0.9156]], "relaxed_in": "r²SCAN+rVV10", "starting_structure": "a calculated one from the Alexandria database"}, "values": {"band_gap_eV": 2.57, "gap_type": "indirect", "valence_top_at": "Γ", "conduction_bottom_at": "zone-boundary point k = (0.5, 0, 0.5)", "least_direct_gap_eV": 2.91, "least_direct_gap_at": "near k = (0.37, 0.04, 0.17)", "band_gap_with_spin_orbit_eV": 2.31, "least_direct_gap_with_spin_orbit_eV": 2.74}, "ground_state": {"method": "r²SCAN+rVV10", "program": "dft", "energy_above_hull_meV_per_atom": 34, "band_gap_eV": 2.27, "band_gap_with_spin_orbit_eV": 2.04, "magnetic_order": "none"}, "run_times": {"this_property": ["HSE06 single point with band energies, 2 runs (14 atoms): 18 s (16 k-points, bands at 2 k-points) and 23 s (25 k-points, bands at 4 k-points) on 16 vCPUs (AMD EPYC).", "HSE06+SOC single point with band energies (14 atoms, 16 k-points, bands at 2 k-points): 2.2 min on 32 vCPUs (Intel Xeon).", "Together these used 80 vCPU-minutes."]}}